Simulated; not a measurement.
{"formula": "Ba2Sr2Pd", "space_group": "P4/mmm", "property": "relaxed structure and formation energy", "method": {"name": "r²SCAN", "program": "dft", "known_error": "On alloys and other crystals with few anions or none in our tests, it missed measured formation enthalpies by 0.05 eV per atom and volumes by 1.5% on average. Its competing phases and elements may have used any of our builds. Put on one zero, their energies agreed within 0.13 meV per atom in nine of ten, but about one magnetic run in fifty ended in another state."}, "notes": ["A learned potential took the relaxation's first steps, and DFT finished it. No distortion of lower symmetry was looked for, except any that an order of spins or orbitals brings, so the crystal may be unstable against one.", "The hull is built from a list of measured and predicted phases of these elements, in the same method. Most of those were relaxed by a learned potential and then loosely by DFT, which in a few left the potential's cell as it was.", "In our tests the cohesive energies of 22 transition metals missed by 0.4 eV per atom on average, and a compound carries its elements' errors in proportion.", "The states at the Fermi level are averaged over about 0.1 eV.", "A label such as Sr1 counts that element's sites, in the structure's order.", "The formation energy is relative to bcc Ba, fcc Sr (ferromagnetic in r²SCAN, unlike the real metal; the moments lower that metal by about 8 meV per Sr atom) and fcc Pd (ferromagnetic in r²SCAN, unlike the real metal; the moments lower that metal by about 10 meV per Pd atom).", "Our list of phases has no other structure of this formula, so none was compared."], "values": {"formation_energy_eV_per_atom": -0.268, "energy_above_hull_meV_per_atom": 29, "cohesive_energy_eV_per_atom": 2.62, "band_gap_eV": 0.0, "states_at_fermi_level_per_eV_per_atom": 0.78, "unenhanced_sommerfeld_coefficient_mJ_per_K2_per_mol_of_atoms": 1.83, "density_g_per_cm3": 3.69, "volume_Å3_per_atom": 50.06, "magnetic_order": "none", "dimensions_of_bonding": 3, "is_polar": false, "nearest_neighbours_Å": {"Sr–Pd": 3.1, "Ba–Pd": 3.18, "Ba–Sr": 4.44}, "neighbours": {"Ba": "2 Pd at 3.18 Å (180° apart) and 8 Sr at 4.44 Å", "Sr1": "2 Pd at 3.10 Å (180° apart), 8 Ba at 4.44 Å and 4 Sr at 4.49 Å", "Sr2": "8 Ba at 4.44 Å and 4 Sr at 4.49 Å [cuboctahedron]", "Pd": "2 Sr at 3.10 Å and 4 Ba at 3.18 Å"}, "lowest_mixture_of_other_formulas": [{"formula": "Ba2SrPd", "space_group": "Immm", "share_of_atoms": 0.649, "formation_energy_eV_per_atom": -0.367, "structure_is_from": "Alexandria"}, {"formula": "Sr6Pd", "space_group": "Pnma", "share_of_atoms": 0.264, "formation_energy_eV_per_atom": -0.217, "structure_is_from": "Alexandria"}, {"formula": "Ba13Sr2", "space_group": "P-1", "share_of_atoms": 0.087, "formation_energy_eV_per_atom": -0.022, "structure_is_from": "Alexandria"}], "energy_above_that_mixture_meV_per_atom": 29}, "structure": {"cell": {"a": 6.351, "c": 6.206}, "sites": [["Ba", "2e", 0, 0.5, 0.5], ["Sr", "1a", 0, 0, 0], ["Sr", "1c", 0.5, 0.5, 0], ["Pd", "1b", 0, 0, 0.5]], "relaxed_in": "r²SCAN", "before_relaxation": {"source": "a calculated one from the Alexandria database", "space_group": "P4/mmm", "cell": {"a": 6.376, "c": 6.171}, "sites": [["Ba", "2e", 0, 0.5, 0.5], ["Sr", "1a", 0, 0, 0], ["Sr", "1c", 0.5, 0.5, 0], ["Pd", "1b", 0, 0, 0.5]]}}, "notes_on_the_results": {"notes": ["No lower state came from starting with parallel or opposed spins."]}, "run_times": {"relaxation_and_ground_state": ["The learned potential PET-MAD, first guess at the structure, which DFT may not use (5 atoms): 10 s on 4 vCPUs (AMD EPYC).", "r²SCAN single point, 8 runs: from 7 s (5 atoms, 128 k-points, light settings) to 48 s (10 atoms, 64 k-points, spin-polarised, light settings) on 4 vCPUs (AMD EPYC), summing to 3.2 min.", "r²SCAN relaxation (5 atoms, 150 k-points, 5 steps): 15 s on 4 vCPUs (AMD EPYC).", "r²SCAN relaxation (5 atoms, 360 k-points, 5 steps): 11 s on 16 vCPUs (AMD EPYC).", "r²SCAN single point with band energies (5 atoms, 180 k-points, bands at 100 k-points): 14 s on 4 vCPUs (AMD EPYC).", "Together these used 18 vCPU-minutes."]}}